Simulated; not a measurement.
{"formula": "La2Ag3Sn2", "space_group": "C2/m", "property": "orbital make-up of the electronic states", "method": {"name": "r²SCAN, with Löwdin's projections of the states", "program": "our DFT code", "known_error": "In our tests on 61 crystals, our DFT code and VASP agreed within 0.05 eV on a centre and 1 point on a share nine times in ten, but another choice of orbitals often changes a share by 10 to 60% of itself, and typically moves a centre by 0.1 eV, or by 0.3 for an early metal's d and 0.7 for a metal's p."}, "notes": ["Our DFT code projects the states on free atoms' orbitals, made orthogonal by Löwdin's method, and our own script averages over energy, so counts and shares are approximate.", "A shell's centre is the mean energy of the middle 80% of its filled states, over all its element's atoms, and its marks are the means around their 10% and 90% points. Its count includes its share of the bonds, so a formally empty shell has one too.", "Energies are from the Fermi level, and states are counted down to −12 eV, or −17 for La 5d, Sn 5s and Sn 5p. A shell may have gaps between its marks, so its centre is a mean and needn't be a level. Weight in a distant band can pull a mark far out, and the centre too.", "Densities of states are of both spins, and are converged to about 5%, except beside narrow peaks and in dips. Those at the Fermi level are averaged over about 0.1 eV, so beside a steep edge they take in its tail.", "The rest of the states lies in shells that aren't named, such as most elements' outer s, or in no orbital, as between the atoms. Most metals' empty p shells aren't projected on, so their neighbours' counts and shares take in part of that weight.", "The d shell of La is wide enough to take in part of the neighbours' states, so its weight in the filled states and at the Fermi level can be too high.", "The f shell of La is empty in the free atom, so its count is mixed in from other states, and its weight in the filled states and at the Fermi level depends much on the projection.", "These states are calculated without spin–orbit coupling, which would split Sn 5p."], "structure": {"cell": {"a": 11.378, "b": 4.718, "c": 7.051, "beta": 110.22}, "sites": [["La", "4i", 0.3537, 0, 0.2516], ["Ag", "2a", 0, 0, 0], ["Ag", "4i", 0.0972, 0, 0.4233], ["Sn", "4i", 0.3535, 0, 0.7685]], "relaxed_in": "r²SCAN", "starting_structure": "a calculated one from the Alexandria database"}, "values": {"filled_shells": {"La 5d": {"electrons_per_atom": 2.2, "centre_eV": -2.02, "lower_mark_eV": -6.2, "upper_mark_eV": -0.2}, "La 4f": {"electrons_per_atom": 0.1, "centre_eV": -1.55, "lower_mark_eV": -5.2, "upper_mark_eV": -0.2}, "Ag 4d": {"electrons_per_atom": 9.8, "centre_eV": -4.95, "lower_mark_eV": -5.7, "upper_mark_eV": -4.0}, "Sn 5s": {"electrons_per_atom": 1.5, "centre_eV": -7.34, "lower_mark_eV": -8.4, "upper_mark_eV": -3.2}, "Sn 5p": {"electrons_per_atom": 3.1, "centre_eV": -2.15, "lower_mark_eV": -5.2, "upper_mark_eV": -0.5}}, "states_at_the_fermi_level_per_eV_per_atom": 0.55, "mean_states_per_eV_per_atom_in_ranges_from_the_fermi_level": {"−1.5 to 0 eV": 0.59, "−0.3 to 0 eV": 0.57, "0 to 0.3 eV": 0.47, "0 to 1.5 eV": 0.51}, "shares_at_the_fermi_level_percent": {"La 5d": 48, "Sn 5p": 28, "Ag 4d": 5, "La 4f": 5, "Sn 5s": 1, "the rest": 13}, "states_at_the_fermi_level_per_eV_per_atom_of_its_element": {"La 5d": 0.94, "La 4f": 0.089, "Ag 4d": 0.071, "Sn 5s": 0.019, "Sn 5p": 0.53}}, "ground_state": {"method": "r²SCAN", "program": "our DFT code", "energy_above_hull_meV_per_atom": 110, "magnetic_order": "none"}, "notes_on_the_results": {"notes": ["Within 1.5 eV of the Fermi level the density of states, per eV and atom and averaged over about 0.1 eV, is highest (0.78) at +1.15 eV. Within 1.5 eV of the Fermi level it is lowest (0.36) at +0.65 eV."]}, "run_times": {"this_property": ["Our DFT code, r²SCAN single point with density of states (7 atoms, 384 k-points, 2,250-point k-mesh for the density of states): 55 s on 16 vCPUs (AMD EPYC)."]}}